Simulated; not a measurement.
{"formula": "Ca2FeMoO6", "space_group": "P2_1/c", "property": "surface energy and band edges", "of": {"face": "(1 0 -1)", "termination": "O, with O at 0.56 Å beneath it as cut"}, "method": {"name": "r²SCAN+U (U = 2.5 eV on Fe and 2.7 eV on Mo) on a slab", "program": "dft"}, "notes": ["Those differ slightly, which adds to the error of any difference between the runs, and can by itself fail a check.", "The cut isn't flat, but goes round some atoms.", "The cut breaks 18.6 Ca–O (2.32 to 2.65 Å) and 9.3 Fe–O (2.14 Å) bonds per nm², for the two new faces together.", "In the slab, the orbitals that have a U started from the crystal's own filling. The free atoms were slightly shaken. The outer ions' other fillings weren't searched, and one may lie lower.", "The slab is bare and stoichiometric. A learned potential (PET-OMat) chose its cut and starting positions, from which r²SCAN+U relaxed it.", "The remaining notes are on the crystal's structure and ground state.", "A real form can lie above another if it is made at high pressure or temperature. DFT can also misrank two forms, as r²SCAN puts rutile above anatase, and hcp Co above bcc.", "In our tests on oxides, the gap in r²SCAN with a U missed measured ones by 0.5 eV on average, and was about as often too wide as too narrow.", "r²SCAN+U can choose the wrong magnetic order, or give one to a crystal that really has none."], "caution": "Some of these results are doubtful; see the notes after them.", "values": {"surface_energy_J_per_m2": null, "ionisation_energy_eV": null, "electron_affinity_eV": null}, "structure": {"cell": {"a": 5.423, "b": 5.644, "c": 9.304, "beta": 124.87}, "sites": [["Ca", "4e", 0.2318, 0.0603, 0.7473], ["Fe", "2a", 0, 0, 0], ["Mo", "2d", 0.5, 0, 0.5], ["O", "4e", 0.1668, 0.1869, 0.453], ["O", "4e", 0.2652, 0.7174, 0.4483], ["O", "4e", 0.3543, 0.0297, 0.2571]], "relaxed_in": "r²SCAN+U (U = 2.5 eV on Fe and 2.7 eV on Mo)", "starting_structure": "a measured one from the Crystallography Open Database", "slab": {"atoms": 80, "thickness_A": 10.8, "surface_cell": {"a": 5.64, "b": 15.27, "gamma": 90.0}}}, "ground_state": {"method": "r²SCAN+U", "program": "dft", "energy_above_hull_meV_per_atom": 15, "magnetic_order": "antiferromagnetic"}, "notes_on_the_results": {"notes": ["The slab, or the cell that it's set against, may not have kept the crystal's state of spins and orbitals. So its figures are unreliable, and none is given as a value.", "The remaining notes are on the crystal's structure and ground state.", "Another structure of this formula, one from the Materials Project in space group P2_1/c too, with much the same sites but 2% smaller in volume, lies 11 meV per atom below the crystal."], "on_the_method": {"known_error": "None applies, since it gives no value."}}, "run_times": {"this_property": ["The learned potential PET-OMat, first guess at the structure, which DFT may not use (40 atoms): 9 s on 4 vCPUs (AMD EPYC).", "The learned potential PET-OMat, screening and relaxations of candidate slabs, 4 runs: from 90 s (at most 96 atoms, 1 face) to 11 min (at most 200 atoms, 9 faces) on 16 vCPUs, summing to 17 min.", "r²SCAN+U relaxation in a fixed cell, 6 runs (spin-polarised): from 4.7 min (40 atoms, 75 k-points, 7 steps) to 13 min (120 atoms, 12 k-points, cell with vacuum, 6 steps) on 16 vCPUs, summing to 54 min.", "r²SCAN+U single point, 9 runs (spin-polarised): from 28 s (40 atoms, 70 k-points) to 10 min (120 atoms, 15 k-points, cell with vacuum) on 16 vCPUs, summing to 32 min.", "r²SCAN+U relaxation in a fixed cell, with its SCF unconverged (80 atoms, 12 k-points, spin-polarised, cell with vacuum): 38 min on 16 vCPUs (AMD EPYC).", "r²SCAN+U relaxation in a fixed cell (80 atoms, 12 k-points, spin-polarised, cell with vacuum, 8 steps): 2.1 h on 32 vCPUs (AMD EPYC).", "r²SCAN+U single point with band energies, 3 runs (spin-polarised): from 16 s (40 atoms, 18 k-points, bands at 1 k-point) to 15 min (120 atoms, 15 k-points, bands at 22 k-points, cell with vacuum) on 16 vCPUs (AMD EPYC), summing to 16 min.", "HSE06 single point with band energies (40 atoms, 18 k-points, bands at 4 k-points, spin-polarised): 2.0 min on 32 vCPUs (AMD EPYC).", "PBEsol+U single point (40 atoms, 9 k-points, spin-polarised): 18 s on 4 vCPUs (Intel Xeon 6975P-C).", "PBEsol+U single point (40 atoms, 9 k-points, spin-polarised): 11 s on 16 vCPUs (Intel Xeon).", "PBEsol+U search for the lowest filling of the orbitals (40 atoms, 9 k-points, spin-polarised, light settings): 90 s on 4 vCPUs (AMD EPYC 9R45).", "HSE06 single point with band energies (40 atoms, 18 k-points, bands at 4 k-points, spin-polarised): 10 min on 32 vCPUs (AMD EPYC).", "HSE06 single point, with its SCF unconverged (80 atoms, 6 k-points, spin-polarised, cell with vacuum): 10 min on 32 vCPUs (AMD EPYC).", "HSE06 single point (80 atoms, 6 k-points, spin-polarised, cell with vacuum): 4.9 h on 32 vCPUs (AMD EPYC).", "Together these used 279 vCPU-hours.", "These runs were for 3 cuts of its faces together."]}}